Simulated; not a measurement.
{"property": "adsorption energy", "adsorbate": "Hf(OiPr)4", "adsorbate_name": "tetraisopropoxohafnium", "adsorbate_formula": "C12H28HfO4", "surface": "TiN(111), with a full layer of NH in the places of the next N", "series": ["Adsorption of compounds of Hf on TiN(111), with a full layer of NH in the places of the next N, changing the ligands", "Adsorption of Hf(OiPr)4 on TiN(111), changing how the surface is ended"], "definition": "The energy of the slab with one adsorbate, less those of the relaxed clean slab and the free adsorbate, so that a negative one means binding. It has no zero-point, thermal or spin–orbit term.", "method": "Plane-wave PAW DFT, with a dipole correction and Gaussian smearing of 0.2 eV, extrapolated to none. r²SCAN+rVV10 relaxed the slabs at a cutoff of 570 eV with a shifted 2×2 mesh, and their energies are single points with a shifted 3×3 mesh. rev-vdW-DF2 and vdW-DF2 each relaxed the lowest structure and its references again, with no search of its own (so a looser form may be lower in it) and with the slab scaled to its own lattice, at 510 eV (570 for vdW-DF2). The free adsorbate is in a box, at Γ with 0.01 eV of smearing, relaxed from a conformer that the learned potential OrbMol chose. The DFT code's cutoffs are the middle of a smooth edge, and its single points have its search for lower electronic states. The slab's runs have no spin.", "slab": "The slab was cut from the bulk crystal, with 7 atomic layers, of which 4 are Ti. The lowest 3 are held at the bulk's places. A held layer of O covers its back. Its pattern was then repeated in a wider cell. Its cell has 76 Ti, 76 N, 19 H and 19 O, and one adsorbate on one side, which is 0.68 per nm².", "search": "The learned potential PET-MAD with D3 and another learned potential proposed poses from 240 starts and 48 further moves. DFT took a few steps in 10 trials, and went on to relax 4. The search was for the whole molecule, and didn't look for its reactions, whose products may lie much lower. Starts were put in contact, so a barrier may lie between the gas and a structure here.", "known_errors": "This sort of face wasn't checked against measurements. On others r²SCAN+rVV10 mostly bound small adsorbates too strongly, with mean errors of 23% for atoms, radicals and CO on bare metals, 31% for other molecules there and 41% on bare conducting compounds. Against the RPA on its own structures, on Cu, Ru, Mo and TiN, r²SCAN+rVV10 bound molecules more strongly by 0.42 eV on average (44%, in 38 cases), and atoms and radicals by 0.45 eV (12%, in 17). rev-vdW-DF2 did so by 21% and 13%. In 70 random cases, two searches that were at least as thorough as this one differed by over 0.05 eV in five (by up to 1.2 eV, or about 50%), and in a sixth only one of them found a minimum with the molecule whole. So a lower structure is missed in a few per cent or more. In 25 cases, 1.3 to 2 times the area moved the energy by 0.02 eV on average (1%), and 0.19 at most. On ten metallic faces two more held layers moved CO's and O's energies by 0.06 eV on average (2%), and by 0.13 at most.", "notes": ["The full, ordered layer is an idealised ending.", "The energies count from a single molecule, but its vapour can be largely dimers or larger clusters, from which it would bind less strongly."], "adsorption_energy_eV": {"r²SCAN+rVV10": -1.52, "rev-vdW-DF2": -1.15, "vdW-DF2": -0.68}, "agreement": "The 3 functionals agree on the sign. They span 0.84 eV, or 55% of r²SCAN+rVV10's value.", "log10_of_the_desorption_rate_per_s": {"about": "Only an estimate, which takes the binding energy for the barrier. Its prefactor of 1e16 per second is assumed, and could be off by two or three powers of ten. Each 0.1 eV of error in the energy is about another, and r²SCAN+rVV10 mostly binds too strongly, so the true rate is probably higher, and may lie outside the range. A reaction may come first.", "150 °C": {"r²SCAN+rVV10": -2, "range_over_the_functionals": [-2, 8]}, "300 °C": {"r²SCAN+rVV10": 3, "range_over_the_functionals": [3, 10]}}, "in_r²SCAN+rVV10": {"geometry": {"about": "A bond here is a distance within 0.4 Å of the sum of two covalent radii, or 0.3 Å with H.", "binding": "Its Hf is bonded to 2 N of the surface. It accepts 3 hydrogen bonds.", "bonds_to_the_surface": {"adsorbate Hf (which had bonds to 4 O) to surface N (which had bonds to 1 H and 3 Ti)": {"ang": [2.36, 2.4], "bond_index_ICOBI": [0.38, 0.34]}}, "hydrogen_bonds_ang": [{"surface N–H···O": 1.76}, {"surface N–H···O": 1.82}, {"surface N–H···O": 2.17}], "height_of_its_lowest_Hf_over_the_outermost_N_ang": 1.97, "its_most_changed_bonds_free_and_adsorbed_ang": {"Hf–O": [[1.919, 2.055], [1.922, 2.049], [1.92, 2.018], [1.92, 2.014]]}, "largest_move_in_the_slab_but_for_H_ang": {"N": 0.11}, "shortest_distance_to_its_periodic_images_ang": 3.83}, "parts_of_the_energy_eV": {"straining_the_slab": 0.9, "straining_the_adsorbate": 2.67, "between_its_periodic_images_without_the_slab": -0.02, "joining_the_two_in_those_shapes": -5.07}, "rVV10's_term_within_the_whole_eV": -1.27, "bader_charges_e": {"net_on_the_adsorbate's_atoms": -0.1, "at_its_closest_bonds_before_and_after": {"adsorbate Hf (which had bonds to 4 O)": [2.64, 2.65], "surface N (which had bonds to 1 H and 3 Ti)": [-1.45, -1.58]}}, "dipole_of_the_free_adsorbate_debye": 0.11, "work_function_clean_and_covered_eV": [2.49, 3.53], "other_relaxed_structures": [{"binding": "Its Hf is bonded to 1 H and 3 N of the surface. It accepts 3 hydrogen bonds.", "closest_bonds": ["adsorbate Hf (which had bonds to 4 O) to surface N (which had bonds to 1 H and 3 Ti), 2.36 Å", "adsorbate Hf (which had bonds to 4 O) to surface N (which had bonds to 1 H and 3 Ti), 2.50 Å"], "energy_from_the_same_zero_eV": -1.49}, {"binding": "No atom of it is within bonding distance of the surface. It accepts 3 hydrogen bonds.", "energy_from_the_same_zero_eV": -1.19}], "structure": {"about": "In Å, from the slab's nearest atom, with z along the outward normal.", "cell_ang": [[13.02, 0.0, 0.0], [-6.51, 11.276, 0.0], [0.0, 0.0, 34.0]], "adsorbate": ["Hf -0.80 -2.31 1.01", "C -2.62 -5.66 2.20", "C -1.26 -5.06 2.55", "C -0.27 -6.16 2.92", "O -0.76 -4.30 1.47", "H -3.05 -6.18 3.06", "H -2.52 -6.38 1.38", "H -3.30 -4.87 1.89", "H -1.41 -4.40 3.42", "H -0.13 -6.83 2.06", "H -0.64 -6.76 3.76", "H 0.69 -5.74 3.19", "C 3.31 -2.61 2.43", "C 1.86 -3.05 2.59", "C 1.48 -3.09 4.07", "O 1.01 -2.19 1.90", "H 3.61 -2.62 1.37", "H 3.99 -3.26 2.98", "H 3.44 -1.59 2.80", "H 1.76 -4.08 2.19", "H 0.44 -3.39 4.18", "H 1.59 -2.09 4.50", "H 2.11 -3.78 4.63", "C 0.98 1.02 2.25", "C -0.40 0.46 2.56", "C -1.38 1.58 2.87", "O -0.89 -0.31 1.49", "H 0.92 1.73 1.43", "H 1.65 0.20 1.97", "H 1.40 1.53 3.12", "H -0.30 -0.18 3.46", "H -1.50 2.22 1.99", "H -2.37 1.18 3.13", "H -1.03 2.20 3.70", "C -3.13 -1.47 4.08", "C -3.48 -1.60 2.60", "C -4.89 -2.15 2.44", "O -2.57 -2.45 1.97", "H -2.11 -1.09 4.19", "H -3.18 -2.45 4.55", "H -3.81 -0.79 4.59", "H -3.44 -0.60 2.14", "H -5.16 -2.27 1.39", "H -5.63 -1.49 2.91", "H -4.96 -3.14 2.92"], "nearest_atoms_of_the_slab": ["H 0.00 0.00 0.00", "H -1.66 -4.87 0.00", "H 2.75 -1.34 0.04", "H -4.97 -0.73 0.05", "H -0.19 2.80 0.04", "H -4.54 -3.75 0.04", "H 2.55 1.58 0.04", "H -2.86 -1.92 -0.11", "H 3.25 -4.38 0.05", "H -4.28 -6.68 0.04", "H -1.52 -7.88 0.04", "N -2.17 -1.95 -0.87", "H 0.77 -6.00 0.04", "H 1.01 -3.48 -0.11", "N 0.46 -3.10 -0.88", "H -2.43 0.89 0.04", "H 5.65 -2.54 0.05", "N 0.18 -0.15 -1.01", "N 2.90 -1.35 -0.96", "N -1.89 -4.93 -1.00", "N -4.95 -0.77 -0.97", "N -4.62 -3.73 -0.97", "N -0.18 2.79 -0.97", "N 3.23 -4.32 -0.96", "N 2.57 1.61 -0.98", "N -1.54 -7.89 -0.98", "N -4.29 -6.70 -0.97", "H -2.92 3.97 0.05"]}}, "as_the_other_functionals_relaxed_it": {"rev-vdW-DF2": {"lattice_longer_by_percent": 0.1, "bond_from_its_Hf_to_N_ang": 2.39}, "vdW-DF2": {"lattice_longer_by_percent": 2.5, "binding": "Its Hf is bonded to 1 H and 1 N of the surface. It accepts 4 hydrogen bonds. Within the slab 1 Ti–H bond formed.", "bond_from_its_Hf_to_N_ang": 2.24}}, "orbital_levels_from_the_vacuum_eV": {"about": "An empty level within 1.2 eV of the vacuum is left out.", "r²SCAN+rVV10": {"free_adsorbate": {"highest_filled": -6.18}}}, "runs_below": "They are those on the slab with its adsorbate, and any that ran out of memory. The references' had like inputs, and are left out with their warnings. The first steps were stopped after six on purpose, which the DFT code can call a failure.", "run_times": ["relaxations with a learned potential, and not DFT (235 atoms): 74 s on one shared H100.", "search for poses with the learned potential PET-MAD-S 1.6.0 and D3 (235 atoms): 3,960 s on 16 vCPUs (AMD EPYC).", "run in the DFT code that needed more memory, 8 runs: 216 to 506 s each on 8 vCPUs (AMD EPYC, Intel Xeon).", "r²SCAN+rVV10 first steps from several poses in the DFT code, 3 runs (235 atoms): 1,295 to 3,041 s each on 16 vCPUs (AMD EPYC, Intel Xeon).", "r²SCAN+rVV10 relaxation, 4 runs (235 atoms): 255 to 3,955 s each on 16 vCPUs (AMD EPYC, Intel Xeon).", "r²SCAN+rVV10 single point, 3 runs (235 atoms): 512 to 831 s each on 32 vCPUs (AMD EPYC, Intel Xeon).", "rev-vdW-DF2 relaxation (235 atoms): 1,441 s on 16 vCPUs (Intel Xeon).", "rev-vdW-DF2 single point (235 atoms): 187 s on 32 vCPUs (Intel Xeon).", "vdW-DF2 relaxation (235 atoms): 2,132 s on 16 vCPUs (Intel Xeon).", "vdW-DF2 single point (235 atoms): 257 s on 32 vCPUs (Intel Xeon)."]}